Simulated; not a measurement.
{"formula": "NiPd3Te2", "space_group": "Ibam", "property": "electric field gradients and quadrupole couplings", "method": {"name": "r²SCAN", "program": "our DFT code", "known_error": "In our tests on 74 crystals, 83 quadrupole couplings of various elements lay typically 10% from the measured ones, and within 25% four times in five, though small ones can be far off."}, "notes": ["The gradients are for atoms at rest. Vzz is the tensor's principal value of largest size. A coupling is the size of eQVzz/h, for the isotope's tabulated quadrupole moment Q (Stone, IAEA, INDC(NDS)-0833, 2021). A site's number counts its element's sites in the structure's order.", "Spin–orbit coupling is left out, which can move the gradients at and beside Te. In our tests it moved some heavy elements' by next to nothing, and Bi's in Bi₂Se₃ by over half.", "The gradient at Ni is less sure than the known error says. In our repeats of gradients over 0.3 × 10²¹ V/m² that passed our other checks, our DFT code's and VASP's sizes differed by over a quarter at 17 of 48 sites of Ni and 12 of 44 of Ir, against 4% of all others."], "caution": "Some of these results are doubtful; see the notes after them.", "values": {"sites": {"Ni": {"Vzz_1e21_V_per_m2": 2.48, "asymmetry": 0.57, "Vzz_axis": "along b", "isotope": "61Ni", "quadrupole_coupling_size_MHz": 9.73, "highest_NQR_line_MHz": 5.13}, "Pd1": {"Vzz_1e21_V_per_m2": -4.1, "asymmetry": 0.41, "isotope": "105Pd", "quadrupole_coupling_size_MHz": 65.4, "highest_NQR_line_MHz": 19.0}, "Pd2": {"Vzz_1e21_V_per_m2": -2.25, "asymmetry": 0.39, "isotope": "105Pd", "quadrupole_coupling_size_MHz": 35.9, "highest_NQR_line_MHz": 10.5}, "Te": {"Vzz_1e21_V_per_m2": -7.5, "asymmetry": 0.01}}}, "structure": {"cell": {"a": 6.116, "b": 12.403, "c": 5.71}, "sites": [["Ni", "4a", 0, 0, 0.25], ["Pd", "4b", 0.5, 0, 0.25], ["Pd", "8j", 0.2171, 0.145, 0], ["Te", "8j", 0.2304, 0.8643, 0]], "relaxed_in": "r²SCAN", "starting_structure": "a calculated one from the Alexandria database"}, "ground_state": {"method": "r²SCAN", "program": "our DFT code", "energy_above_hull_meV_per_atom": 115, "magnetic_order": "none"}, "notes_on_the_results": {"notes": ["By Löwdin's projections, Ni's d orbitals hold 8.96 electrons, and dxy + dx²−y² − (dxz + dyz)/2 − dz² is +0.10, with z along the axis of Vzz. These counts move charge from anions to cations, so they compare only between sites with like neighbours, and to about 0.03 electron. A positive imbalance makes Vzz more positive, but uneven p orbitals, which aren't counted, often outweigh it.", "The gradient at Pd1 and Pd2 is what is left of large parts that cancel. In our repeats of gradients over 0.3 × 10²¹ V/m² that passed our other checks, our DFT code's and VASP's sizes differed by over a quarter at 3 of 36 sites of Pd and 12 of 55 of Pt.", "At Pd1, Pd2 and Te, a coarser mesh of k-points may change the gradient by up to a quarter, or by 0.04 × 10²¹ V/m² where it is small."]}, "run_times": {"this_property": ["Our DFT code, r²SCAN single point with electric field gradients, 2 runs (12 atoms): 16 s (432 k-points) and 29 s (864 k-points) on 16 vCPUs (Intel Xeon).", "Our DFT code, r²SCAN single point (12 atoms, 432 k-points): 25 s on 16 vCPUs (Intel Xeon).", "Together these used 19 vCPU-minutes."]}}